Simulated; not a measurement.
{"formula": "CsKNpF6", "space_group": "P-31c", "property": "magnetic ordering temperature, exchange couplings and magnons", "method": {"name": "r²SCAN+U (U = 1 eV on Np) fit to collinear orders' energies, with a classical Monte Carlo", "program": "The DFT code and UppASD 6.0.2", "known_error": "Our tests had too few crystals with such spins to give its error."}, "notes": ["These values belong to the calculated collinear order, which may well not be the real one, and another order would have others.", "The couplings are from the energies of collinear orders, with the relaxed crystal held. 9 runs were made, in cells of up to 36 atoms. The k-meshes have 12 to 32 points.", "The remaining notes are on the crystal's structure and ground state.", "The ground state's moments on neptunium are the spins alone, without the orbital moments that spin–orbit coupling brings. The real moments on neptunium, and their order, may be quite different, or they may vanish.", "With spin–orbit coupling a gap in r²SCAN+U is usually too narrow, so it needn't be nearer the real one than the gap without.", "r²SCAN+U can choose the wrong magnetic order, or give one to a crystal that really has none."], "caution": "Some of these results are doubtful; see the notes after them.", "structure": {"cell": {"a": 6.661, "c": 11.553}, "sites": [["Cs", "2b", 0, 0, 0], ["K", "2c", "1/3", "2/3", 0.25], ["Np", "2d", "2/3", "1/3", 0.25], ["F", "12i", 0.0528, 0.4004, 0.6474]], "relaxed_in": "r²SCAN+U (U = 1 eV on Np)", "starting_structure": "a calculated one from the Alexandria database"}, "values": {"curie_temperature_K": null}, "ground_state": {"method": "r²SCAN+U", "program": "dft", "energy_above_hull_meV_per_atom": 57, "magnetic_order": "ferromagnetic", "kind_of_order_is_decided_in_this_method": false}, "notes_on_the_results": {"notes": ["The fit is too poor for any of the figures below to be given as a value. Such a misfit comes from couplings of more than two spins, from orbitals that are filled differently in different orders, or from longer couplings than could be fitted.", "They are fitted to E = −Σ J e·e over pairs of unit vectors, so a positive J favours parallel spins. There are 2 couplings, out to 6.9 Å, which take in those of longer bonds. The fit misses the energies by 0.00 meV per spin, where those energies span 0.00 meV per spin. The spins are Np 3.0 μB, by the orders' net moments. Spin–orbit coupling is left out, and the functional describes the f moments of Np badly, so what follows may be far from the truth.", "No coupling reaches 0.01 meV, so its spins are as good as free, and there are no values.", "The remaining notes are on the crystal's structure and ground state.", "The magnetic order is undecided, since the lowest states are too close to rank with confidence."]}, "run_times": {"this_property": ["r²SCAN+U single point, 2 runs (18 atoms, 32 k-points, spin-polarised): 54 to 70 s each on 4 vCPUs (Intel Xeon).", "r²SCAN+U single point, 7 runs (36 atoms, spin-polarised): from 21 s (12 k-points) to 51 s (16 k-points) on 16 vCPUs (Intel Xeon), summing to 4.0 min.", "Together these used 73 vCPU-minutes."]}}